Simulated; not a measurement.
{"formula": "CaSi2B2O8", "space_group": "Pnma", "property": "the electronic and static permittivities, Born charges and optical vibrations at Γ", "method": {"name": "the dielectric response, starting from the crystal as relaxed in HSE06+D3", "program": "our DFT code", "run_in": "HSE06+D3", "as_run": ["Our DFT code calculated the response to a field and the vibrations at Γ by perturbation theory in HSE06+D3, for the relaxed crystal. The force constants come from a coarser k-mesh than usual, and are corrected by the change that r²SCAN shows between the two."], "by_quantity": ["birefringence: HSE06+D3, of the electrons alone, at long wavelengths; in size", "refractive index: HSE06+D3, of the electrons alone, at long wavelengths"], "in_general": "Perturbation theory gives the electronic permittivity and, except in most magnets, the Born charges. Where it can't take the ground state's functional, another stands in. Harmonic vibrations give the ions' part. Against measurements, r²SCAN's electronic permittivity was typically 5% off (HSE06's 2%), at worst 31% high or 66% low, and the top frequency 3%. Across 120 crystals, r²SCAN's static permittivity was typically 4% off below 20, and 21% above. Our DFT code gives the electrons' response and force constants. A repeat uses VASP. Our own scripts take slopes where runs give only forces or Berry phases, impose symmetry and sum rules, find the modes, and apply Gonze and Lee's formulas."}, "notes": ["Our DFT code calculated the response to a field and the vibrations at Γ by perturbation theory in HSE06+D3, for the relaxed crystal. The force constants come from a coarser k-mesh than usual, and are corrected by the change that r²SCAN shows between the two."], "structure": {"cell": {"a": 7.978, "b": 7.692, "c": 8.722}, "sites": [["Ca", "4c", 0.1165, 0.25, 0.0762], ["Si", "8d", 0.052, 0.0555, 0.6925], ["B", "8d", 0.2427, 0.0797, 0.4197], ["O", "4c", 0.3185, 0.25, 0.4302], ["O", "4c", 0.4835, 0.25, 0.8367], ["O", "8d", 0.1021, 0.0797, 0.3136], ["O", "8d", 0.1254, 0.0428, 0.8655], ["O", "8d", 0.1928, 0.0033, 0.5678]], "relaxed_in": "HSE06+D3", "starting_structure": "a measured one from the Crystallography Open Database"}, "values": {"electronic_permittivity": 2.64, "static_permittivity": 6.7, "refractive_index": 1.625, "birefringence": 0.006, "lowest_optical_vibration_at_Γ_in_cm⁻¹": 102, "highest_vibration_at_Γ_without_the_longitudinal_shift_in_cm⁻¹": 1206, "highest_vibration_at_Γ_with_the_longitudinal_shift_in_cm⁻¹": 1242}, "notes_on_the_results": {"notes": ["Electronic permittivity ε∞, with the ions held: 2.63 along a, 2.64 along b and 2.65 along c, with a mean of 2.64. Well below the gap and above the vibrations, the mean gives a refractive index of 1.625, and the birefringence is 0.006.", "Born charges in e, as means over directions, with their range over an element's sites: Ca +2.49, Si +3.25, B +2.53, O −1.77 to −1.71.", "Static permittivity, with the ions free and the cell held: 6.63 along a, 6.95 along b and 6.63 along c, with a mean of 6.74. Of the 4.10 that the ions add to the mean, 0.62 comes from the vibration at 203 cm⁻¹ (kinetic energy 77% Ca and 14% O), 0.42 from that at 207 cm⁻¹ (71% Ca and 23% O) and 0.38 from that at 213 cm⁻¹ (79% Ca and 15% O). The lowest vibration that adds 0.1 or more is at 102 cm⁻¹ (73% O and 16% Si), and adds 0.17. The polar vibrations' mean frequency, weighted by what each adds and taken over inverse squares, is 242 cm⁻¹.", "Optical vibrations at Γ, without the longitudinal shift, run from 102 to 1206 cm⁻¹, and number 153. The lowest one's kinetic energy is 73% O and 16% Si, and the highest one's 49% O and 43% B. With the field that a long polar wave brings, the highest frequency in any direction is 1242 cm⁻¹, and that vibration's kinetic energy is 50% O, 36% B and 14% Si."]}, "run_times": {"this_calculation": ["Our DFT code, HSE06+D3 DFPT Γ-point phonons with their ground state (52 atoms, 8 k-points): 9.5 min on 32 vCPUs (AMD EPYC).", "Our DFT code, r²SCAN DFPT Γ-point phonons with their ground state, 2 runs (52 atoms): 66 s (8 k-points) and 1.7 min (3×3×3 k-mesh) on 16 vCPUs (AMD EPYC).", "Our DFT code, HSE06 single point (52 atoms, 4 k-points): 15 s on 16 vCPUs (AMD EPYC).", "Our DFT code, HSE06 DFPT permittivity and Born charges with their ground state (52 atoms, 4 k-points): 8.9 min on 16 vCPUs (Intel Xeon).", "Together these used 8.3 vCPU-hours."]}}